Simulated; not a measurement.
{"material": "amorphous SiO₂/largely crystalline HfO₂ with an oxide layer of 75% Ba and 25% Po", "family": "dipole layers between amorphous silica and largely crystalline hafnia", "design": {"dopant": "Ba", "codopant": "Po", "share": 25}, "added_cations_1e14_per_cm2": {"Ba": 5.44, "Po": 1.81}, "method": "Learned potentials made this structure. NEP89 quenched the two films, and PET-MAD relaxed them, and then, with every mass set to 25 u, melted the middle of the stack at 5000 K, held it at 3200 K for 4.5 ps, cooled it to 1400 K in 9 ps and then to 100 K, and relaxed it. r²SCAN at 500 eV (PAW, Γ point, dipole correction) then relaxed it for up to 12 steps, towards 0.12 eV/Å. Atoms tagged 0 stayed where the potentials put them, and those tagged 2 moved as one body. The undoped stacks' and crystalline oxides' values were calculated beforehand in the DFT code, with the same PAW files. A threshold shift is the vacuum step of a blank, which is the same stack with a layer of HfO₂, less this stack's.", "check_against_measurements": "This method missed its check: for six elements, differences between mean shifts were 0.32 V off, where 0.25 was allowed and predicting no change gives 0.44. That supports a large change's direction, and not its size. The other quantities are unchecked. No measured shift was compared for Ba. No measured shift was compared for Po.", "limits": "There is no silicon channel, gate metal or fixed charge, and the layer was put at the interface by hand. The potentials have no explicit long-range electrostatics. PET-MAD's energies favour large dipoles more than r²SCAN's do, so it probably exaggerates differences between layers. The slab's free faces can set its gap. The melt's height is fixed by an assumed volume for each oxide, which the added thickness mostly repeats.", "note": "This is one small glass. Its step scatters from glass to glass by 0.6 to 1.2 V, depending on the layer, so only the mean of many is a prediction. A state's shares are as the DFT code divides it among the atoms, and another division would give other shares.", "zero_of_the_shifts": "The blank only adds HfO₂ to HfO₂, which should shift nothing, yet its vacuum step lies 0.26 ± 0.05 V from that of the stack with no layer, for an unknown cause. So the zero of these shifts is unsure by about that much, and those from the blank were mostly more negative than the measured ones.", "threshold_shift_of_all_cells_V": {"mean": -1.208, "standard_error": 0.083, "cells": 128, "mean_from_the_stack_with_no_layer": -0.944}, "r2SCAN": {"vacuum_step_hafnia_less_silica_eV": -0.163, "slab_gap_eV": 4.295, "highest_filled_state_shares": {"Si": 0.0, "O": 0.96, "Hf": 0.04, "Ba": 0.0, "Po": 0.0}, "lowest_empty_state_shares": {"Si": 0.13, "O": 0.56, "Hf": 0.09, "Ba": 0.03, "Po": 0.19}, "threshold_shift_V": -1.812, "largest_force_left_eV_per_angstrom": 0.085, "dopants": {"Ba": {"effective_coordination_number": 6.16, "oxygen_bond_angstrom": 2.719, "share_of_its_oxygens_on_Si": 0.55, "share_of_its_oxygens_on_Hf": 0.55}, "Po": {"effective_coordination_number": 3.67, "oxygen_bond_angstrom": 2.06, "share_of_its_oxygens_on_Si": 0.5, "share_of_its_oxygens_on_Hf": 0.38}}, "Si_O_Si_bridges": 42, "oxygens_on_one_Si": 13, "O_O_bonds": 0}, "structure_from_the_learned_potentials": {"cell_angstrom": [10.5, 10.5, 30.0], "elements": "Si Si O O O Si O Si Si O O Si O O Si O O O O O O Si O O Si Si Si Si O O O Si O O O O Si O Si O O O O O Si O O O Si O O Si O Si O O Si O O O Si O Si O O O O O Si O Si O O O O Hf O Hf O Hf O O Hf O Hf Hf O O Hf O O O Hf O Hf O Hf O O O Hf O Hf O Hf Hf O Hf O O O O O O O O O O O O Hf O O O O Hf Hf O O Hf O O O Hf Hf Hf O Hf O O Hf O O O O Ba O O O Ba Ba Po O O Ba O O Po O Ba Ba O", "tags": "011011000100011110110110101111011001110111111100100100111010000011000100212111112222122221121212211111221112212111212121221212121222212221112211111111111111111111", "positions_angstrom": [[5.265, 9.789, 6.385], [7.572, 5.734, 9.412], [4.473, 2.682, 11.014], [4.364, 3.748, 6.79], [8.683, 5.345, 10.553], [5.842, 6.338, 17.708], [2.082, 4.79, 7.44], [4.171, 7.804, 8.398], [0.012, 1.104, 7.112], [5.027, 0.099, 10.945], [4.382, 6.175, 8.118], [0.307, 8.926, 6.12], [2.952, 1.602, 7.595], [9.617, 3.082, 11.246], [10.022, 8.56, 11.395], [7.644, 4.008, 12.904], [8.691, 7.911, 12.187], [5.263, 8.869, 7.762], [0.774, 5.053, 11.414], [9.377, 8.405, 9.866], [6.665, 4.502, 8.911], [4.74, 9.026, 11.268], [1.778, 2.929, 9.328], [0.81, 10.486, 6.224], [1.984, 4.122, 15.519], [8.231, 9.89, 6.357], [3.114, 10.107, 13.564], [7.233, 7.415, 11.756], [7.364, 6.464, 18.265], [1.686, 9.585, 14.043], [0.596, 0.721, 8.61], [6.277, 4.867, 12.685], [5.059, 5.085, 18.445], [3.448, 6.298, 5.749], [4.139, 8.991, 5.459], [6.23, 8.704, 11.869], [3.861, 1.236, 11.186], [8.222, 1.433, 12.701], [2.056, 1.378, 8.928], [3.771, 8.95, 12.565], [10.066, 10.112, 11.653], [1.358, 5.257, 16.525], [6.86, 6.961, 10.248], [5.309, 4.507, 13.918], [10.072, 4.5, 10.534], [3.107, 0.983, 12.629], [1.498, 8.148, 5.329], [10.365, 4.466, 8.917], [8.134, 2.794, 11.932], [6.758, 9.815, 5.699], [2.825, 8.132, 7.54], [5.793, 3.409, 10.046], [8.307, 6.558, 8.21], [2.994, 7.885, 5.932], [4.197, 8.151, 10.006], [2.75, 0.647, 10.142], [4.563, 5.429, 15.064], [8.932, 0.849, 6.749], [5.165, 7.825, 17.791], [9.318, 9.075, 5.431], [3.603, 5.219, 7.01], [0.397, 2.699, 7.002], [4.455, 2.186, 7.396], [5.073, 0.924, 6.56], [5.701, 4.691, 11.203], [5.804, 5.955, 16.082], [5.297, 2.321, 8.796], [10.45, 8.149, 7.539], [1.056, 3.74, 8.11], [3.826, 6.696, 14.474], [9.045, 8.014, 8.368], [8.076, 9.159, 7.79], [2.061, 5.641, 24.611], [1.555, 4.478, 13.972], [9.056, 5.641, 24.608], [0.532, 8.472, 15.42], [1.989, 8.273, 16.778], [3.914, 5.13, 20.366], [10.377, 9.894, 18.665], [7.329, 0.091, 20.465], [9.05, 2.832, 24.667], [2.055, 0.391, 24.617], [0.307, 1.683, 24.245], [0.311, 0.429, 22.661], [0.167, 5.906, 20.652], [9.063, 9.52, 23.148], [9.061, 0.392, 24.619], [0.307, 3.155, 22.859], [3.808, 6.931, 24.243], [9.575, 2.882, 17.453], [10.024, 10.083, 15.491], [5.558, 8.081, 24.67], [7.214, 5.607, 20.4], [5.554, 0.39, 24.604], [4.467, 8.373, 19.586], [7.316, 0.424, 22.661], [2.059, 4.268, 23.14], [9.109, 4.497, 21.061], [2.073, 9.875, 21.075], [2.011, 4.796, 21.013], [9.402, 3.283, 19.314], [5.58, 9.593, 20.974], [9.054, 4.266, 23.141], [7.294, 5.677, 22.661], [9.185, 8.224, 18.913], [3.352, 1.038, 20.483], [0.282, 6.942, 14.131], [5.551, 4.271, 23.144], [2.061, 2.833, 24.668], [0.6, 7.545, 19.6], [2.058, 8.083, 24.669], [9.112, 1.484, 20.159], [7.522, 3.969, 19.1], [6.35, 1.481, 19.498], [7.313, 8.401, 22.858], [7.582, 9.431, 18.847], [5.554, 5.639, 24.622], [9.09, 9.531, 21.033], [3.796, 0.422, 22.656], [3.082, 6.801, 19.294], [5.559, 9.512, 23.14], [5.551, 2.831, 24.668], [4.473, 1.805, 17.194], [3.809, 8.398, 22.85], [1.563, 1.612, 19.852], [3.803, 1.682, 24.237], [1.442, 6.739, 17.901], [3.805, 3.145, 22.842], [5.668, 4.364, 21.081], [7.308, 6.93, 24.245], [0.311, 8.401, 22.848], [0.313, 5.678, 22.656], [7.301, 3.151, 22.849], [0.26, 0.169, 20.453], [0.311, 6.935, 24.239], [2.06, 9.519, 23.142], [3.813, 5.674, 22.659], [5.64, 2.991, 18.486], [3.946, 2.978, 19.745], [5.482, 6.81, 20.428], [7.304, 1.685, 24.239], [9.063, 8.081, 24.671], [6.576, 0.386, 15.431], [8.794, 6.915, 20.44], [0.866, 7.733, 11.516], [0.209, 1.328, 13.473], [0.119, 4.989, 18.905], [3.63, 4.318, 15.782], [7.116, 2.608, 10.653], [8.444, 0.717, 17.052], [8.953, 4.966, 16.292], [1.71, 6.268, 12.837], [1.582, 2.596, 15.689], [3.764, 10.242, 19.094], [2.068, 0.63, 17.169], [6.633, 3.03, 16.602], [6.699, 6.428, 12.927], [5.334, 1.93, 15.364], [3.987, 10.446, 14.863], [5.717, 8.545, 14.983], [7.848, 0.132, 10.394], [9.997, 7.437, 17.13]]}, "structure_after_r2SCAN": {"cell_angstrom": [10.5, 10.5, 30.0], "elements": "Si Si O O O Si O Si Si O O Si O O Si O O O O O O Si O O Si Si Si Si O O O Si O O O O Si O Si O O O O O Si O O O Si O O Si O Si O O Si O O O Si O Si O O O O O Si O Si O O O O Hf O Hf O Hf O O Hf O Hf Hf O O Hf O O O Hf O Hf O Hf O O O Hf O Hf O Hf Hf O Hf O O O O O O O O O O O O Hf O O O O Hf Hf O O Hf O O O Hf Hf Hf O Hf O O Hf O O O O Ba O O O Ba Ba Po O O Ba O O Po O Ba Ba O", "tags": "011011000100011110110110101111011001110111111100100100111010000011000100212111112222122221121212211111221112212111212121221212121222212221112211111111111111111111", "positions_angstrom": [[5.265, 9.789, 6.385], [7.583, 5.717, 9.409], [4.484, 2.568, 11.052], [4.364, 3.748, 6.79], [8.689, 5.307, 10.549], [5.774, 5.882, 17.682], [2.082, 4.79, 7.44], [4.171, 7.804, 8.398], [0.012, 1.104, 7.112], [4.979, -0.002, 11.004], [4.382, 6.175, 8.118], [0.307, 8.926, 6.12], [2.952, 1.602, 7.595], [9.613, 3.003, 11.197], [10.011, 8.441, 11.41], [7.673, 3.966, 12.84], [8.668, 7.797, 12.196], [5.263, 8.869, 7.762], [0.796, 4.946, 11.369], [9.368, 8.355, 9.873], [6.665, 4.502, 8.911], [4.712, 8.924, 11.309], [1.786, 2.928, 9.321], [0.81, 10.486, 6.224], [1.966, 3.78, 15.39], [8.231, 9.89, 6.357], [3.0, 9.896, 13.555], [7.197, 7.329, 11.795], [7.302, 5.993, 18.209], [1.605, 9.274, 14.015], [0.596, 0.721, 8.61], [6.267, 4.759, 12.655], [5.016, 4.595, 18.375], [3.448, 6.298, 5.749], [4.139, 8.991, 5.459], [6.199, 8.615, 11.9], [3.822, 1.143, 11.231], [8.177, 1.382, 12.693], [2.056, 1.378, 8.928], [3.721, 8.764, 12.571], [10.03, 9.994, 11.679], [1.328, 4.86, 16.436], [6.849, 6.909, 10.27], [5.304, 4.262, 13.834], [10.06, 4.437, 10.524], [3.029, 0.794, 12.639], [1.498, 8.148, 5.329], [10.365, 4.466, 8.917], [8.147, 2.731, 11.896], [6.758, 9.815, 5.699], [2.825, 8.132, 7.54], [5.806, 3.358, 10.043], [8.307, 6.558, 8.21], [2.994, 7.885, 5.932], [4.188, 8.104, 10.003], [2.741, 0.619, 10.125], [4.518, 5.084, 15.013], [8.932, 0.849, 6.749], [5.064, 7.349, 17.807], [9.318, 9.075, 5.431], [3.603, 5.219, 7.01], [0.397, 2.699, 7.002], [4.455, 2.186, 7.396], [5.073, 0.924, 6.56], [5.672, 4.62, 11.177], [5.738, 5.572, 16.049], [5.297, 2.321, 8.796], [10.45, 8.149, 7.539], [1.056, 3.74, 8.11], [3.733, 6.351, 14.476], [9.045, 8.014, 8.368], [8.076, 9.159, 7.79], [2.032, 5.071, 24.51], [1.601, 4.222, 13.855], [9.028, 5.071, 24.507], [0.45, 8.127, 15.427], [1.951, 7.882, 16.734], [3.861, 4.597, 20.289], [10.339, 9.384, 18.576], [7.308, -0.418, 20.384], [9.021, 2.262, 24.566], [2.027, -0.179, 24.516], [0.279, 1.113, 24.144], [0.283, -0.141, 22.561], [0.132, 5.352, 20.553], [9.034, 8.95, 23.047], [9.033, -0.178, 24.518], [0.278, 2.585, 22.758], [3.78, 6.361, 24.143], [9.584, 2.285, 17.391], [9.956, 9.737, 15.482], [5.53, 7.511, 24.57], [7.171, 5.093, 20.326], [5.525, -0.18, 24.503], [4.34, 7.877, 19.606], [7.288, -0.146, 22.56], [2.031, 3.698, 23.039], [9.084, 3.94, 20.969], [2.081, 9.271, 20.951], [1.972, 4.226, 20.911], [9.376, 2.732, 19.241], [5.53, 9.101, 20.889], [9.025, 3.696, 23.041], [7.266, 5.107, 22.56], [9.125, 7.726, 18.887], [3.345, 0.501, 20.416], [0.218, 6.63, 14.097], [5.523, 3.701, 23.043], [2.032, 2.263, 24.567], [0.54, 7.025, 19.538], [2.03, 7.513, 24.569], [9.098, 0.942, 20.12], [7.522, 3.484, 18.98], [6.402, 0.972, 19.349], [7.284, 7.831, 22.758], [7.523, 8.914, 18.773], [5.525, 5.069, 24.521], [9.059, 8.969, 20.917], [3.768, -0.148, 22.555], [3.0, 6.272, 19.238], [5.531, 8.942, 23.04], [5.522, 2.261, 24.567], [4.456, 1.385, 17.101], [3.781, 7.828, 22.75], [1.541, 1.074, 19.812], [3.775, 1.112, 24.136], [1.401, 6.322, 17.819], [3.777, 2.575, 22.742], [5.643, 3.812, 20.961], [7.279, 6.36, 24.145], [0.283, 7.831, 22.748], [0.284, 5.108, 22.556], [7.272, 2.581, 22.748], [0.249, -0.387, 20.365], [0.283, 6.365, 24.138], [2.032, 8.949, 23.041], [3.784, 5.104, 22.559], [5.625, 2.509, 18.428], [3.926, 2.426, 19.662], [5.423, 6.303, 20.363], [7.276, 1.115, 24.139], [9.035, 7.511, 24.57], [6.496, 0.035, 15.228], [8.76, 6.364, 20.379], [0.839, 7.603, 11.548], [0.098, 1.064, 13.578], [0.058, 4.455, 18.799], [3.61, 3.926, 15.678], [7.125, 2.544, 10.62], [8.269, 0.228, 17.005], [8.871, 4.483, 16.351], [1.68, 6.073, 12.833], [1.544, 2.259, 15.536], [3.763, 9.763, 18.984], [1.972, 0.344, 17.14], [6.618, 2.621, 16.522], [6.624, 6.326, 12.936], [5.292, 1.592, 15.282], [3.822, 10.24, 14.882], [5.409, 8.254, 15.216], [7.79, 0.016, 10.492], [9.95, 7.003, 17.056]]}, "run_times": ["melt and quench of 2 cells with the learned potential PET-MAD, 64 runs (162 atoms): 1,970 to 12,846 s each on 4 vCPUs (AMD EPYC, Intel Xeon).", "r²SCAN relaxation, 128 runs (162 atoms): 371 to 2,532 s each on 16 vCPUs (AMD EPYC, Intel Xeon).", "HSE06 single point, 4 runs (162 atoms): 584 to 1,464 s each on 16 vCPUs (AMD EPYC, Intel Xeon)."]}